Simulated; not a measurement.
{"formula": "Cu2AsCl6", "space_group": "C2/c", "property": "plasma frequency and Fermi velocity", "method": {"name": "r²SCAN+U+rVV10 (U = 3 eV on Cu)", "program": "The DFT code and BoltzTraP2 26.3.1", "known_error": "In our tests on 28 metals, its plasma frequencies missed the measured ones by 13% in the median and were mostly too high, most of all in the magnets Fe and FeSn, at 1.7 and 2.6 times the measured."}, "notes": ["BoltzTraP2 interpolated the bands from 1060 irreducible k-points. The sums over the Fermi surface are at 300 K, without spin–orbit coupling. The plasma frequency is Drude's, unscreened. All electrons are taken to have one mean free path λ, which isn't calculated. Correlations that make electrons heavier are left out.", "These figures depend on the U, and this method can leave a real Mott insulator metallic.", "These are the figures of the magnetic order that is given, and can change much with that order.", "The remaining notes are on the crystal's structure and ground state.", "r²SCAN+U+rVV10 can choose the wrong magnetic order, or give one to a crystal that really has none."], "caution": "Some of these results are doubtful; see the notes after them.", "values": {"plasma_frequency_eV": 0.5, "rms_fermi_velocity_1e5_m_per_s": 0.84, "resistivity_times_mean_free_path_1e-16_ohm_m2": 177, "lowest_plasma_frequency_eV": 0.18, "highest_plasma_frequency_eV": 0.77, "resistivity_times_mean_free_path_along_best_axis_1e-16_ohm_m2": 76.1, "resistivity_times_mean_free_path_along_worst_axis_1e-16_ohm_m2": null, "spin_polarisation_of_current_percent": -100}, "structure": {"cell": {"a": 12.594, "b": 11.205, "c": 6.337, "beta": 107.2}, "sites": [["Cu", "8f", 0.203, 0.0711, 0.4053], ["As", "4e", 0, 0.3823, 0.25], ["Cl", "8f", 0.1108, 0.2546, 0.1523], ["Cl", "8f", 0.1291, 0.398, 0.6429], ["Cl", "8f", 0.1228, -0.0732, 1.1653]], "relaxed_in": "r²SCAN+U+rVV10 (U = 3 eV on Cu)", "starting_structure": "a calculated one from the Alexandria database"}, "ground_state": {"method": "r²SCAN+U+rVV10", "program": "dft", "energy_above_hull_meV_per_atom": 91, "magnetic_order": "ferromagnetic", "kind_of_order_is_decided_in_this_method": false}, "notes_on_the_results": {"notes": ["The plasma frequency is 0.77 eV along c, 0.35 normal to the bc plane and 0.18 along b, with a root mean square of 0.50.", "The resistivity times λ is 76.1 × 10⁻¹⁶ Ω m² along c, 352 normal to the bc plane and 1000 along b, with a harmonic mean of 177. A product of over 999 isn't given as a value, since it is only rough, and the k-mesh's noise can make it far too low.", "The mean plasma frequency is 0.00 eV for the majority spin and 0.50 eV for the minority spin, which add in squares. In these sums the two spins have 0.00 and 0.32 states per eV and atom. With one relaxation time, the current's spin polarisation is 100%, in favour of the minority spin.", "A plasma frequency under 0.2 eV may be mostly the k-mesh's noise.", "The remaining notes are on the crystal's structure and ground state.", "The crystal's relaxation moved far from the starting structure.", "The crystal's strongest bonds, judged by their lengths, formed chains before its relaxation, and now form a three-dimensional network.", "The magnetic order is undecided, since the lowest states are too close to rank with confidence.", "The crystal comes out as a metal with its U, which suits insulators: a U favours moments, and an order of charges or orbitals that would open a gap can be missed."]}, "run_times": {"this_property": ["r²SCAN+U+rVV10 single point with band energies, 9 runs (18 atoms, 224 k-points, spin-polarised): from 64 s (bands at 60 k-points) to 2.7 min (bands at 320 k-points) on 16 vCPUs (Intel Xeon), summing to 17 min.", "BoltzTraP2, band interpolation and Boltzmann transport, 4 runs (18 atoms, 4 bands): from 2 s (60 irreducible k-points) to 6 s (1,060 irreducible k-points) on 4 vCPUs (AMD EPYC), summing to 13 s.", "Together these used 4.6 vCPU-hours."]}}